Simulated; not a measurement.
{"formula": "Ni2MnAl", "space_group": "I4/mmm", "property": "magnetic moments under pressure", "method": {"name": "r²SCAN, from cells of slightly less and more volume with the shape and atoms relaxed, at 0 K", "program": "dft", "known_error": "In our tests of r²SCAN on three strongly magnetic metals, the net moment's fall with pressure was within 12% of the measured one in two of them, but three times too small in YFe₂, and in 29 crystals whose d ln m/d ln V was 1 or more, another meta-GGA found no magnetic order in half, and typically differed by a factor of two in the rest."}, "notes": ["The remaining notes are on the crystal's structure and ground state.", "r²SCAN can give a metal moments that are too large, or that the real one lacks, and can choose the wrong order."], "values": {"log_moment_slope_with_log_volume": 0.54, "hydrostatic_bulk_modulus_GPa": 164}, "structure": {"cell": {"a": 3.958, "c": 6.121}, "sites": [["Ni", "4d", 0, 0.5, 0.25], ["Mn", "2a", 0, 0, 0], ["Al", "2b", 0, 0, 0.5]], "relaxed_in": "r²SCAN", "starting_structure": "a guess, made by putting other elements into another crystal's structure, and relaxing or resizing it with learned potentials"}, "ground_state": {"method": "r²SCAN", "program": "dft", "energy_above_hull_meV_per_atom": 0, "magnetic_order": "ferromagnetic"}, "notes_on_the_results": {"notes": ["With 2% less and more volume (steps of 0.02 in ln V), and the shape and atoms relaxed, in the same magnetic order, the pressure changes by +3.43 and −3.13 GPa, which is a bulk modulus of 164 GPa. Each 1% of volume changes a by 0.38% and c by 0.24%.", "The integral of the spin density's size, which is 1.35 μB per atom, changes by −1.08% when squeezed and by +1.07% when stretched, so d ln m/d ln V is 0.54. The net moment changes by −0.049 and +0.049 μB per formula unit."]}, "run_times": {"this_property": ["r²SCAN relaxation in a fixed cell, 7 runs (4 atoms, 17×17×17 k-mesh, spin-polarised, 1 step): 9 to 14 s each on 16 vCPUs (Intel Xeon), summing to 83 s."]}}